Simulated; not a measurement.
{"formula": "AgMg2AlS4", "space_group": "I-42m", "property": "vacancy", "of": {"defect": "Ag vacancy", "charge": 0}, "method": {"name": "r²SCAN supercell, relaxed in a fixed cell", "program": "dft", "known_error": "In 25 pure metals the vacancy's energy was 0.3 eV from the measured one on average and up to 1.1 eV off, and five vacancies other than O's in compounds with a gap were 0.2 to 1.1 eV too low; no alloy or metallic compound was checked, and of magnetic compounds only two oxides, whose O vacancies were 0.3 and 0.9 eV too high."}, "notes": ["It is in a supercell of 64 atoms that repeats every 11.4 Å.", "In the compound the chemical potential of Ag is at most its element's, and wherever it is lower, the vacancy costs less by as much.", "This functional tends to spread holes that may really be localised, with a distortion and a deep level, and no starting structure was made to localise a single one.", "Only the neutral defect was calculated, though in a crystal with a gap a charged one may cost less.", "The remaining notes are on the crystal's structure and ground state.", "r²SCAN puts Cu's and Ag's filled d levels too high, so such a compound's gap is typically 0.6 to 1.1 eV too narrow, and can close."], "caution": "Some of these results are doubtful; see the notes after them.", "structure": {"cell": {"a": 5.718, "c": 10.754}, "sites": [["Ag", "2a", 0, 0, 0], ["Mg", "4d", 0, 0.5, 0.25], ["Al", "2b", 0, 0, 0.5], ["S", "8i", 0.2264, 0.2264, 0.3772]], "relaxed_in": "r²SCAN", "starting_structure": "a calculated one, made by putting other elements into a structure from the Materials Project or the Crystallography Open Database and relaxing it with the learned potential PET-OMat"}, "values": {"formation_energy_with_its_atom_put_in_its_element_eV": 1.63, "the_same_with_no_atom_moved_eV": 1.8, "element_as": "fcc Ag (space group Fm-3m)", "change_of_net_moment_muB": null}, "ground_state": {"method": "r²SCAN", "program": "dft", "energy_above_hull_meV_per_atom": 9, "magnetic_order": "none"}, "notes_on_the_results": {"notes": ["Relaxing moves the nearest atoms: 4 S by 0.07 Å inwards.", "It has no moment in this cell, where both spins share an odd number of electrons equally, though a lone vacancy would have at least one unpaired. The crystal's gap in r²SCAN is 2.94 eV, and the vacancy leaves 1.0 holes in the valence band or near it. Electrons or holes crowd the band of so small a cell, and an estimate of that, 0.12 eV, has been taken off the energy. Even so, the vacancy's energy can lie 0.5 eV from a lone one's.", "A learned potential (PET-OMat) gave DFT its first guess, and found no other low minimum by pushing the atoms around this vacancy."]}, "run_times": {"this_property": ["The learned potential PET-OMat, relaxations of a supercell with a vacancy (63 atoms, 1 defect position): 30 s on 16 vCPUs (AMD EPYC).", "r²SCAN relaxation in a fixed cell, 2 runs (9 k-points, 4 steps): 17 s (63 atoms) and 19 s (64 atoms) on 16 vCPUs (AMD EPYC).", "r²SCAN single point, 3 runs (63 atoms): from 14 s (16 k-points) to 83 s (9 k-points, spin-polarised) on 16 vCPUs (AMD EPYC), summing to 2.3 min.", "r²SCAN single point, 3 runs: from 6 s (8 atoms, 72 k-points) to 41 s (63 atoms, 9 k-points) on 4 vCPUs (AMD EPYC), summing to 55 s.", "Together these used 58 vCPU-minutes.", "Its runs, timed or not, include those on the perfect crystal, but not any shared ones behind its element's energy."]}}